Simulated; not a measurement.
{"formula": "Ti5Ru6Al", "space_group": "Immm", "property": "Mössbauer parameters", "of": {"nucleus": "99Ru"}, "method": {"name": "r²SCAN", "program": "dft", "known_error": "In our tests its isomer shifts missed 11 measured ones by 0.06 mm/s on average, of a range of 1.9."}, "notes": ["The parameters are for atoms at rest. Velocities are for the γ ray of 89.4 keV. The coupling is eQVzz, for the excited level's tabulated quadrupole moment Q of +231 mb (Stone, IAEA, INDC(NDS)-0833, 2021). A site's number counts its element's sites in the structure's order.", "The isomer shift is against Ru metal, from the density at the nucleus by a straight line that is fitted to the measured shifts of 11 sites. Four of those are complex ions, which we calculated in salts of our own choice. We haven't compared this nucleus's calculated couplings with measured ones."], "values": {"sites": {"Ru1": {"isomer_shift_mm_per_s": -0.1, "quadrupole_coupling_mm_per_s": 0.24, "Vzz_1e21_V_per_m2": 3.1, "asymmetry": 0.55, "Vzz_axis": "along c"}, "Ru2": {"isomer_shift_mm_per_s": -0.04, "quadrupole_coupling_mm_per_s": -0.18, "Vzz_1e21_V_per_m2": -2.33, "asymmetry": 0.28, "Vzz_axis": "along its bonds to Al and Ti"}}, "mean_isomer_shift_mm_per_s": -0.06}, "structure": {"cell": {"a": 4.316, "b": 6.112, "c": 12.942}, "sites": [["Ti", "2a", 0, 0, 0], ["Ti", "4i", 0, 0, 0.3386], ["Ti", "4j", 0.5, 0, 0.1679], ["Ru", "4h", 0, 0.2531, 0.5], ["Ru", "8l", 0, 0.2488, 0.1677], ["Al", "2d", 0.5, 0, 0.5]], "relaxed_in": "r²SCAN", "starting_structure": "a calculated one from the Alexandria database"}, "ground_state": {"method": "r²SCAN", "program": "dft", "energy_above_hull_meV_per_atom": 0, "magnetic_order": "none"}, "notes_on_the_results": {"notes": ["By Löwdin's projections, Ru1's d orbitals hold 7.48 electrons, and dxy + dx²−y² − (dxz + dyz)/2 − dz² is +0.04, with z along the axis of Vzz; Ru2's d orbitals hold 7.44 electrons, and dxy + dx²−y² − (dxz + dyz)/2 − dz² is −0.03, with z along the axis of Vzz. These counts move charge from anions to cations, so they compare only between sites with like neighbours, and to about 0.03 electron. A positive imbalance makes Vzz more positive, but uneven p orbitals, which aren't counted, often outweigh it."]}, "run_times": {"this_property": ["r²SCAN single point with electric field gradients, 2 runs (12 atoms): 10 s (540 k-points) and 20 s (1,125 k-points) on 16 vCPUs (AMD EPYC).", "r²SCAN single point (12 atoms, 540 k-points): 13 s on 16 vCPUs (AMD EPYC).", "Together these used 11 vCPU-minutes."]}}